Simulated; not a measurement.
{"material": "amorphous SiO₂/largely crystalline HfO₂ with an oxide layer of 50% P and 50% Y", "family": "dipole layers between amorphous silica and largely crystalline hafnia", "design": {"dopant": "P", "codopant": "Y", "share": 50}, "added_cations_1e14_per_cm2": {"P": 3.63, "Y": 3.63}, "method": "Learned potentials made this structure. NEP89 quenched the two films, and PET-MAD relaxed them, and then, with every mass set to 25 u, melted the middle of the stack at 5000 K, held it at 3200 K for 4.5 ps, cooled it to 1400 K in 9 ps and then to 100 K, and relaxed it. r²SCAN at 500 eV (PAW, Γ point, dipole correction) then relaxed it for up to 12 steps, towards 0.12 eV/Å. Atoms tagged 0 stayed where the potentials put them, and those tagged 2 moved as one body. A threshold shift is the vacuum step of a blank, which is the same stack with a layer of HfO₂, less this stack's. In trials with P alone, no chain of bonds joined the silica to the hafnia in 3 of 16 cells. The shift of such a cell is that of two separate faces with the oxide between them, and not of a bonded gate stack.", "check_against_measurements": "This method missed its check: for six elements, differences between mean shifts were 0.32 V off, where 0.25 was allowed and predicting no change gives 0.44. That supports a large change's direction, and not its size. The other quantities are unchecked. No measured shift was compared for P. Measured with Y alone, in other stacks: −0.14 V for 0.1 nm of its oxide, and −0.22 V for 0.7 nm (Zheng et al., IEEE Transactions on Electron Devices, 2022).", "limits": "There is no silicon channel, gate metal or fixed charge, and the layer was put at the interface by hand. The potentials have no explicit long-range electrostatics. PET-MAD's energies favour large dipoles more than r²SCAN's do, so it probably exaggerates differences between layers. The slab's free faces can set its gap.", "note": "This is one small glass. Its step scatters by about 0.8 V from glass to glass, so only the mean of many is a prediction. A state's shares are as the DFT code divides it among the atoms, and another division would give other shares.", "caution": "Some of these results are doubtful; see the notes after them.", "zero_of_the_shifts": "The blank only adds HfO₂ to HfO₂, which should shift nothing, yet its vacuum step lies 0.26 ± 0.05 V from that of the stack with no layer, for an unknown cause. So the zero of these shifts is unsure by about that much, and those from the blank were mostly more negative than the measured ones.", "threshold_shift_of_all_cells_V": {"mean": -0.352, "standard_error": 0.103, "cells": 126, "mean_from_the_stack_with_no_layer": -0.091}, "r2SCAN": {"vacuum_step_hafnia_less_silica_eV": -0.861, "slab_gap_eV": 4.303, "highest_filled_state_shares": {"O": 0.95, "Si": 0.0, "Hf": 0.03, "Y": 0.01, "P": 0.01}, "lowest_empty_state_shares": {"O": 0.39, "Si": 0.0, "Hf": 0.61, "Y": 0.0, "P": 0.0}, "threshold_shift_V": -0.996, "largest_force_left_eV_per_angstrom": 0.421, "dopants": {"P": {"effective_coordination_number": 3.94, "oxygen_bond_angstrom": 1.544, "share_of_its_oxygens_on_Si": 0.2, "share_of_its_oxygens_on_Hf": 0.4}, "Y": {"effective_coordination_number": 4.74, "oxygen_bond_angstrom": 2.216, "share_of_its_oxygens_on_Si": 0.39, "share_of_its_oxygens_on_Hf": 0.33}}, "Si_O_Si_bridges": 41, "oxygens_on_one_Si": 13, "O_O_bonds": 0}, "structure_from_the_learned_potentials": {"cell_angstrom": [10.5, 10.5, 30.0], "elements": "O O Si O Si O O O O O Si Si O O O O O O O Si O O Si O O O O O Si O O O O Si O Si O Si O O Si O O O Si O O O Si O Si Si Si Si Si O O O O O O O O O Si Si Si Si O Si O Si Hf O O O Hf Hf O O O O O O Hf Hf O O O O O O O O O O O O O O O Hf Hf O O Hf Hf O O Hf Hf O O O Hf O O Hf Hf Hf O Hf O O O O O Hf O O Hf Hf O Hf O O O O Hf Hf O O Hf Hf O O Y Y O O O O O O O O O O O Y O Y P O P P O P", "tags": "000100110111100000111011001101010000010101100100101111111100111110000000112212212121222121111221222222112111122221221122112121122211211112121112111111111111111111111111", "positions_angstrom": [[3.497, 2.172, 6.332], [4.709, 10.22, 8.659], [0.591, 2.062, 8.694], [7.454, 2.588, 9.246], [2.102, 1.363, 6.342], [1.678, 7.81, 5.234], [0.674, 2.074, 10.28], [5.577, 4.76, 13.192], [9.574, 1.588, 8.35], [8.625, 0.665, 10.625], [6.195, 3.517, 9.339], [8.829, 5.935, 12.072], [5.718, 3.786, 10.82], [1.025, 2.388, 5.676], [9.637, 4.157, 6.425], [4.038, 8.484, 5.886], [7.383, 0.137, 8.301], [5.687, 0.768, 6.492], [5.367, 8.11, 10.606], [6.563, 3.96, 12.266], [9.578, 6.297, 10.636], [10.448, 8.305, 8.967], [4.472, 0.871, 9.778], [8.052, 4.483, 11.934], [1.365, 6.654, 7.614], [8.922, 6.267, 8.045], [7.913, 8.104, 9.768], [2.477, 7.928, 9.798], [2.509, 8.99, 5.992], [2.056, 8.841, 12.014], [2.26, 10.498, 5.467], [2.997, 1.087, 10.321], [4.19, 7.248, 8.262], [8.236, 1.189, 9.169], [9.948, 6.637, 5.699], [6.011, 10.142, 7.633], [7.526, 5.428, 6.005], [4.012, 7.328, 9.88], [5.747, 3.474, 6.406], [7.238, 9.493, 12.023], [4.978, 2.168, 6.946], [2.47, 6.697, 13.691], [2.46, 3.307, 11.765], [4.911, 2.234, 8.589], [9.001, 5.64, 6.553], [9.847, 5.888, 13.309], [5.216, 6.1, 6.367], [1.629, 1.094, 7.89], [1.929, 1.906, 11.297], [0.963, 3.523, 8.054], [6.942, 8.11, 11.089], [9.238, 7.226, 9.34], [8.615, 10.424, 12.043], [3.577, 8.772, 18.074], [2.636, 8.311, 13.484], [3.934, 5.952, 10.632], [7.51, 6.959, 12.079], [4.113, 8.883, 13.67], [6.573, 4.87, 8.459], [2.074, 9.091, 7.544], [9.946, 9.553, 12.286], [5.493, 0.826, 10.953], [1.382, 0.883, 12.456], [4.091, 10.165, 17.522], [0.988, 9.834, 12.739], [6.244, 4.941, 6.852], [4.938, 7.596, 6.894], [1.471, 7.997, 8.54], [6.199, 8.6, 7.166], [1.042, 6.544, 6.015], [1.518, 5.007, 5.732], [0.704, 3.779, 6.451], [9.555, 8.935, 20.537], [6.019, 2.124, 18.905], [6.271, 6.51, 22.951], [9.771, 3.987, 22.761], [6.019, 3.485, 20.65], [8.021, 5.395, 23.243], [8.017, 9.274, 24.697], [1.187, 2.699, 20.733], [6.271, 3.986, 22.759], [7.887, 2.544, 20.82], [2.771, 6.509, 22.952], [0.806, 10.405, 21.116], [4.52, 5.396, 23.243], [1.019, 0.147, 23.229], [8.024, 6.835, 24.763], [9.756, 2.554, 19.142], [9.77, 1.266, 22.943], [4.702, 2.844, 15.796], [8.286, 5.248, 21.073], [9.631, 10.448, 19.198], [4.579, 4.978, 21.192], [4.518, 9.275, 24.701], [4.521, 6.834, 24.766], [1.03, 5.185, 21.058], [6.268, 9.238, 22.747], [4.519, 4.021, 24.712], [9.771, 6.512, 22.941], [4.518, 1.579, 24.758], [9.771, 9.241, 22.745], [6.271, 7.984, 24.333], [9.386, 3.689, 17.411], [4.742, 0.013, 21.151], [2.771, 9.236, 22.747], [7.919, 6.114, 19.26], [9.877, 3.867, 20.715], [4.113, 2.613, 20.312], [7.994, 2.891, 14.944], [1.019, 5.395, 23.242], [9.771, 7.983, 24.328], [1.021, 4.021, 24.714], [1.02, 1.578, 24.76], [6.762, 4.463, 19.162], [2.771, 7.984, 24.334], [2.77, 1.262, 22.941], [9.534, 7.575, 18.849], [4.59, 0.753, 19.238], [9.77, 2.728, 24.341], [6.27, 2.728, 24.339], [3.168, 5.885, 19.169], [0.823, 1.204, 19.4], [8.019, 4.021, 24.715], [1.403, 9.225, 14.232], [2.769, 3.985, 22.758], [4.181, 8.681, 19.661], [2.01, 8.485, 18.449], [4.519, 0.146, 23.227], [1.016, 6.834, 24.763], [6.27, 1.262, 22.945], [7.949, 1.222, 19.296], [2.802, 4.124, 20.628], [8.02, 1.579, 24.761], [2.381, 9.144, 20.654], [6.451, 10.176, 19.064], [8.068, 2.222, 17.467], [0.876, 7.874, 20.644], [1.019, 9.274, 24.7], [0.822, 6.726, 18.674], [8.02, 0.149, 23.228], [7.928, 10.28, 21.115], [7.777, 7.772, 20.556], [6.2, 9.0, 20.614], [2.77, 2.728, 24.337], [4.103, 7.401, 17.357], [0.531, 3.401, 16.153], [6.327, 3.571, 17.021], [5.146, 0.14, 13.036], [8.681, 1.025, 13.266], [0.626, 1.103, 17.242], [2.806, 4.003, 14.517], [2.611, 0.352, 19.532], [6.72, 2.405, 12.805], [8.074, 5.087, 17.13], [2.442, 1.838, 15.712], [9.891, 5.029, 18.983], [0.825, 6.194, 16.819], [5.746, 6.764, 19.102], [6.618, 0.718, 14.574], [0.932, 5.508, 14.798], [2.078, 2.83, 18.112], [3.573, 4.994, 12.461], [7.529, 1.803, 14.035], [4.773, 5.036, 17.466], [4.492, 6.216, 18.332], [1.452, 2.3, 16.819], [3.859, 1.81, 13.689], [3.531, 2.69, 14.87]]}, "structure_after_r2SCAN": {"cell_angstrom": [10.5, 10.5, 30.0], "elements": "O O Si O Si O O O O O Si Si O O O O O O O Si O O Si O O O O O Si O O O O Si O Si O Si O O Si O O O Si O O O Si O Si Si Si Si Si O O O O O O O O O Si Si Si Si O Si O Si Hf O O O Hf Hf O O O O O O Hf Hf O O O O O O O O O O O O O O O Hf Hf O O Hf Hf O O Hf Hf O O O Hf O O Hf Hf Hf O Hf O O O O O Hf O O Hf Hf O Hf O O O O Hf Hf O O Hf Hf O O Y Y O O O O O O O O O O O Y O Y P O P P O P", "tags": "000100110111100000111011001101010000010101100100101111111100111110000000112212212121222121111221222222112111122221221122112121122211211112121112111111111111111111111111", "positions_angstrom": [[3.497, 2.172, 6.332], [4.709, 10.22, 8.659], [0.591, 2.062, 8.694], [7.441, 2.58, 9.273], [2.102, 1.363, 6.342], [1.678, 7.81, 5.234], [0.652, 2.109, 10.272], [5.552, 4.556, 13.296], [9.574, 1.588, 8.35], [8.65, 0.65, 10.607], [6.182, 3.514, 9.339], [8.755, 5.961, 12.033], [5.703, 3.79, 10.822], [1.025, 2.388, 5.676], [9.637, 4.157, 6.425], [4.038, 8.484, 5.886], [7.383, 0.137, 8.301], [5.687, 0.768, 6.492], [5.341, 8.182, 10.564], [6.557, 3.907, 12.263], [9.541, 6.307, 10.619], [10.448, 8.305, 8.967], [4.444, 0.847, 9.788], [8.015, 4.496, 11.925], [1.365, 6.654, 7.614], [8.922, 6.267, 8.045], [7.897, 8.118, 9.732], [2.462, 7.913, 9.805], [2.509, 8.99, 5.992], [2.287, 9.01, 11.995], [2.26, 10.498, 5.467], [2.949, 1.048, 10.268], [4.19, 7.248, 8.262], [8.236, 1.189, 9.169], [9.948, 6.637, 5.699], [6.011, 10.142, 7.633], [7.526, 5.428, 6.005], [4.011, 7.349, 9.879], [5.747, 3.474, 6.406], [7.285, 9.47, 11.984], [4.978, 2.168, 6.946], [2.52, 6.754, 13.574], [2.536, 3.296, 11.656], [4.911, 2.234, 8.589], [9.001, 5.64, 6.553], [9.745, 5.999, 13.278], [5.216, 6.1, 6.367], [1.629, 1.094, 7.89], [1.926, 1.91, 11.252], [0.963, 3.523, 8.054], [6.907, 8.127, 11.04], [9.226, 7.239, 9.324], [8.688, 10.341, 11.981], [2.324, 9.164, 17.512], [2.741, 8.363, 13.473], [3.991, 5.999, 10.677], [7.407, 6.932, 12.003], [4.206, 8.915, 13.782], [6.573, 4.87, 8.459], [2.074, 9.091, 7.544], [10.044, 9.483, 12.158], [5.433, 0.831, 10.99], [1.322, 0.92, 12.406], [2.817, 10.54, 16.918], [1.059, 9.849, 12.676], [6.244, 4.941, 6.852], [4.938, 7.596, 6.894], [1.471, 7.997, 8.54], [6.199, 8.6, 7.166], [1.042, 6.544, 6.015], [1.518, 5.007, 5.732], [0.704, 3.779, 6.451], [8.349, 9.396, 19.913], [4.91, 2.659, 18.459], [5.079, 7.026, 22.303], [8.579, 4.502, 22.113], [4.865, 3.999, 20.064], [6.828, 5.91, 22.595], [6.824, 9.789, 24.049], [-0.01, 3.204, 20.059], [5.078, 4.501, 22.112], [6.83, 3.09, 20.161], [1.578, 7.025, 22.305], [-0.404, 10.864, 20.497], [3.328, 5.911, 22.595], [-0.173, 0.663, 22.581], [6.831, 7.35, 24.115], [8.634, 2.963, 18.404], [8.577, 1.782, 22.295], [3.789, 2.465, 16.019], [7.094, 5.767, 20.423], [8.442, 10.883, 18.562], [3.413, 5.497, 20.57], [3.326, 9.79, 24.053], [3.328, 7.35, 24.118], [-0.131, 5.724, 20.249], [5.075, 9.753, 22.1], [3.326, 4.536, 24.064], [8.578, 7.028, 22.293], [3.326, 2.094, 24.11], [8.578, 9.756, 22.098], [5.079, 8.5, 23.686], [8.313, 3.968, 16.571], [3.542, 0.55, 20.45], [1.578, 9.751, 22.099], [6.767, 6.62, 18.604], [8.626, 4.292, 20.011], [2.967, 3.116, 19.778], [8.304, 2.914, 14.658], [-0.173, 5.91, 22.594], [8.578, 8.498, 23.68], [-0.171, 4.537, 24.066], [-0.173, 2.094, 24.112], [5.516, 5.01, 18.549], [1.578, 8.499, 23.686], [1.577, 1.777, 22.294], [8.398, 7.988, 18.33], [3.338, 1.369, 18.452], [8.578, 3.244, 23.693], [5.077, 3.243, 23.692], [2.075, 6.246, 18.523], [-0.348, 1.606, 18.838], [6.826, 4.536, 24.068], [1.418, 9.192, 14.162], [1.576, 4.501, 22.11], [3.019, 9.01, 19.065], [0.793, 8.889, 18.003], [3.326, 0.661, 22.58], [-0.177, 7.349, 24.116], [5.077, 1.778, 22.297], [6.777, 1.706, 18.644], [1.669, 4.599, 19.996], [6.827, 2.094, 24.114], [1.221, 9.582, 20.051], [5.204, 10.733, 18.348], [6.827, 2.682, 16.813], [-0.336, 8.353, 20.171], [-0.174, 9.789, 24.052], [-0.342, 7.025, 18.39], [6.827, 0.664, 22.58], [6.717, 10.816, 20.452], [6.499, 8.292, 19.834], [4.976, 9.613, 19.942], [1.578, 3.243, 23.69], [2.738, 7.829, 16.655], [-0.047, 3.875, 15.846], [5.173, 4.136, 16.562], [5.147, 0.194, 13.102], [8.76, 0.896, 13.238], [-0.402, 1.534, 16.688], [2.626, 3.988, 14.357], [1.449, 0.77, 18.994], [6.835, 2.333, 12.698], [6.997, 5.38, 16.374], [1.491, 1.954, 15.13], [8.624, 5.438, 18.316], [-0.013, 6.539, 16.548], [4.591, 7.186, 18.131], [6.692, 0.823, 14.586], [0.805, 5.788, 14.774], [1.511, 2.871, 17.547], [3.562, 4.971, 12.468], [7.658, 1.773, 13.929], [3.424, 5.485, 16.582], [3.274, 6.635, 17.552], [0.649, 2.564, 16.316], [3.606, 1.673, 13.688], [2.955, 2.531, 14.757]]}, "notes_on_the_results": {"known_limit": "The melt's height was fixed by an assumed volume for each oxide, mostly near its crystal's, so the added thickness largely repeats that input, and says little about which volumes suit a glass. Also, the blank's own HfO₂ opens about two Si–O–Si bridges a cell, and leaves about four more oxygens on one Si, so a gain in bridges against the blank needn't mean that a layer makes any. "}, "run_times": ["melt and quench of 2 cells with the learned potential PET-MAD, 64 runs (168 atoms): 2,067 to 4,628 s each on 4 vCPUs (AMD EPYC, Intel Xeon).", "r²SCAN relaxation, 128 runs (168 atoms): 126 to 1,154 s each on 16 vCPUs (AMD EPYC, Intel Xeon).", "HSE06 single point, 4 runs (168 atoms): 426 to 1,003 s each on 16 vCPUs (AMD EPYC, Intel Xeon)."]}